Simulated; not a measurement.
{"formula": "Mn2FeO4", "space_group": "C2/m", "property": "band gap", "method": {"name": "HSE06, without phonons or spin–orbit coupling", "program": "dft", "known_error": "In our tests HSE06 and r²SCAN disagreed on which magnets are half-metals, as on Co₂MnSi and Co₂FeSi, and we have no test of one spin's gap against measurement."}, "notes": ["HSE06 exaggerates a metal's splitting of the spins, and can make a half-metal of one that really has no such gap, or no moments.", "The calculation keeps the crystal's symmetry, so it could miss a gap that needs orbitals or charges to order, or atoms to pair.", "The remaining notes are on the crystal's structure and ground state.", "r²SCAN+U can choose the wrong magnetic order, or give one to a crystal that really has none."], "caution": "The crystal's structure or ground state is in some doubt; see the notes after the results.", "values": {"band_gap_eV": 0.0, "gap_of_one_spin_eV": 4.96, "sizes_of_the_largest_moments_within_atomic_spheres_μB": {"Mn": 4.08, "Fe": 3.77, "O": 0.11}}, "measured": ["Measured on Mn2FeO4 (alloy, I41/amd): ordered moment 4.65 μB (for Mn, 10 K, neutron powder diffraction)."], "structure": {"cell": {"a": 10.616, "b": 5.868, "c": 5.912, "beta": 123.25}, "sites": [["Mn", "2a", 0, 0, 0], ["Mn", "2c", 0, 0, 0.5], ["Mn", "4e", 0.25, 0.25, 0], ["Fe", "4i", 0.3744, 0, 0.6138], ["O", "4i", 0.2425, 0, 0.2281], ["O", "4i", 0.2537, 0, 0.7666], ["O", "8j", 0.0016, 0.2349, 0.7336]], "relaxed_in": "r²SCAN+U (U = 1.7 eV on Mn and 2.5 eV on Fe)", "starting_structure": "a calculated one from the Materials Project"}, "ground_state": {"method": "r²SCAN+U", "program": "dft", "energy_above_hull_meV_per_atom": 37, "band_gap_eV": 0.0, "magnetic_order": "ferrimagnetic", "kind_of_order_is_decided_in_this_method": false}, "notes_on_the_results": {"notes": ["It is a half-metal in HSE06: the minority spin has a gap of 4.96 eV, with the Fermi level about 2.6 eV above the gap's lower edge.", "In r²SCAN+U it is a half-metal too.", "The remaining notes are on the crystal's structure and ground state.", "The crystal's relaxation began in space group Cm with 14 atoms in the primitive cell, and ended within 0.03 Å of the higher symmetry of space group C2/m.", "Another structure of this formula, one from the Materials Project in space group Imma, lies 18 meV per atom below the crystal.", "The crystal comes out as a metal with its U, which suits insulators: a U favours moments, and an order of charges or orbitals that would open a gap can be missed."]}, "run_times": {"this_property": ["HSE06 single point with band energies, 2 runs (14 atoms, 5×5×5 k-mesh, bands at 10 k-points, spin-polarised): 1.7 to 2.5 min each on 16 vCPUs (Intel Xeon).", "PBEsol+U single point, 2 runs (14 atoms, 16 k-points, spin-polarised): 10 s each on 4 vCPUs (Intel Xeon).", "PBEsol+U search for the lowest filling of the orbitals (14 atoms, 16 k-points, spin-polarised, light settings): 41 s on 4 vCPUs (Intel Xeon).", "Together these used 73 vCPU-minutes."]}}